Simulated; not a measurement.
{"formula": "Cs2CO3", "space_group": "P2_1/c", "property": "relaxed structure and ground state", "method": {"name": "r²SCAN", "program": "dft", "in_general": "The crystal is relaxed with density functional theory in a plane-wave PAW code, using r²SCAN, a meta-GGA functional, with spin. DFT starts from a learned potential's guess (PET-MAD or PET-OMat) where that lies near the starting structure, and from the starting structure too where the guess goes far. A few collinear magnetic orders are tried wherever a moment survives, and the relaxation keeps the starting symmetry unless such an order lowers it. All this is at 0 K, for perfectly ordered crystals, without zero-point energy, spin–orbit coupling, a Hubbard U or long-range dispersion forces."}, "structure": {"cell": {"a": 6.105, "b": 10.106, "c": 8.301, "beta": 97.15}, "sites": [["Cs", "4e", 0.2453, 0.1976, 0.4857], ["Cs", "4e", 0.2528, 0.5886, 0.3324], ["C", "4e", 0.2675, 0.5708, 0.7389], ["O", "4e", 0.1331, 0.606, 0.8395], ["O", "4e", 0.2458, 0.044, 0.1688], ["O", "4e", 0.4252, 0.6487, 0.7073]], "relaxed_in": "r²SCAN", "starting_structure": "a calculated one from the Materials Project", "before_relaxation": {"space_group": "P2_1/c", "cell": {"a": 6.166, "b": 10.399, "c": 7.989, "beta": 97.02}, "sites": [["Cs", "4e", 0.2385, 0.2163, 0.4773], ["Cs", "4e", 0.2582, 0.5834, 0.3183], ["C", "4e", 0.2542, 0.5803, 0.7367], ["O", "4e", 0.0982, 0.6262, 0.8141], ["O", "4e", 0.2415, 0.0364, 0.1774], ["O", "4e", 0.4234, 0.6504, 0.7154]]}}, "values": {"volume_Å3_per_atom": 21.17, "density_g_per_cm3": 4.26, "formation_energy_eV_per_atom": -1.882, "cohesive_energy_eV_per_atom": 4.8, "band_gap_eV": 3.99, "least_direct_gap_eV": 4.0, "magnetic_order": "none"}, "notes_on_the_results": {"notes": ["Relaxed Cs₂CO₃: space group P2_1/c, 24 atoms in the primitive cell, 21.17 Å³ per atom, 4.26 g/cm³", "Neighbours: Cs1 has 7 O (6 at 3.02 to 3.34 and 1 at 3.87 Å) and 2 C at 3.41 and 3.74 Å [1 more O at 4.00 Å]. Cs2 has 8 O at 3.08 to 3.26 Å and 4 C at 3.37 to 3.54 Å. C has 3 O (1 at 1.29 and 2 at 1.30 Å) and 5 Cs at 3.37 to 3.54 Å. O1 has 1 C at 1.29 Å and 5 Cs (4 at 3.02 to 3.34 and 1 at 3.87 Å). O2 has 1 C at 1.30 Å and 5 Cs at 3.02 to 3.10 Å. O3 has 1 C at 1.30 Å and 5 Cs (2 at 3.08, 2 at 3.14 and 1 at 3.22 Å). The shortest Cs–Cs distance is 3.90 Å.", "DFT ends in this structure both from the starting structure and from a learned potential's guess.", "Formation energy: −1.882 eV per atom, from bcc Cs (space group Im-3m), graphite (space group P6_3/mmc) and O₂ molecules.", "Magnetism: no moments survive from a start with parallel spins.", "Band gap (r²SCAN): 3.99 eV, indirect, from a point near k = (0.22, 0, −0.19) to Γ. At their nearest, the two edges' k-points lie 0.25 Å⁻¹ apart. The least direct gap is 4.00 eV, at Γ. Here k is in the reciprocal axes of the conventional cell."]}, "run_times": {"this_calculation": ["The learned potential PET-MAD, first guess at the structure, which DFT may not use (24 atoms): 13 s on 4 vCPUs (Intel Xeon).", "r²SCAN single point, 3 runs (24 atoms): from 10 s (24 k-points, spin-polarised) to 15 s (80 k-points) on 16 vCPUs (AMD EPYC), summing to 38 s.", "r²SCAN relaxation, 2 runs (24 atoms): 12 s (12 k-points, 8 steps) and 16 s (24 k-points, 9 steps) on 16 vCPUs (AMD EPYC).", "r²SCAN single point with band energies, 2 runs (24 atoms, 24 k-points): 9 s (bands at 21 k-points) and 15 s (bands at 75 k-points) on 16 vCPUs (AMD EPYC).", "Together these used 25 vCPU-minutes."]}}